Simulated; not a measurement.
{"formula": "CaAl2Si2", "space_group": "P-3m1", "property": "Seebeck coefficient against doping and temperature", "of": {"carriers": "electrons"}, "method": {"name": "Boltzmann equation at a constant relaxation time, on r²SCAN's bands with spin–orbit coupling", "program": "The DFT code and BoltzTraP2 26.3.1", "known_error": "In our tests on six undoped semimetals at 300 K, it had the wrong sign in four, and missed the measured coefficients by 9 to 177 μV/K. In later tests with the DFT code on ScAs and WSi₂, whose bands overlap by over 1 eV, it had the right signs, and missed their small coefficients by up to 7 μV/K. Our only test on a doped crystal whose bands overlap by over 0.1 eV in r²SCAN was Cu₃SbSe₄, which is really a semiconductor, and there it missed measured coefficients by up to 340 μV/K."}, "notes": ["BoltzTraP2 interpolated the bands from 736 k-points that symmetry leaves distinct, and misses further points near the edges by about 5 meV.", "Each mass is that of one parabolic band with as many electrons and the same conductivity or Seebeck coefficient. Those are of the electrons alone, and count the undoped crystal's own among them.", "The values without an axis are for grains of all orientations side by side.", "While one sign of carrier conducts, the coefficient depends on how the relaxation time changes with energy, and not on its length. The second set of values has scattering in proportion to the density of states, which in doped crystals missed measurements by more, nearly always falling short, and sometimes had the wrong sign. Among undoped semimetals it had the measured sign in CoSi, NbP, NbAs, TaAs and ScAs, but on r²SCAN's bands not in Fe₂VAl.", "Doping only moves the Fermi level in the static crystal's bands, which is crude at 10²¹ per cm³. Phonon drag and polarons are left out, and whether the crystal can be so doped or so heated isn't calculated."], "caution": "Some of these results are doubtful; see the notes after them.", "structure": {"cell": {"a": 4.139, "c": 7.103}, "sites": [["Ca", "1a", 0, 0, 0], ["Al", "2d", "1/3", "2/3", 0.3713], ["Si", "2d", "1/3", "2/3", 0.7346]], "relaxed_in": "r²SCAN", "starting_structure": "a measured one from the Crystallography Open Database"}, "values": {"net_doping_per_cm3": [1e+18, 1e+19, 1e+20, 1e+21], "seebeck_coefficient_microvolt_per_K": {"300 K": [-25, -26, -30, -28], "600 K": [-35, -36, -44, -52], "900 K": [-40, -41, -50, -70]}, "seebeck_coefficient_with_scattering_by_density_of_states_microvolt_per_K": {"300 K": [-30, -31, -33, -21], "600 K": [-37, -38, -45, -40], "900 K": [-43, -44, -51, -52]}, "seebeck_coefficient_by_axis_microvolt_per_K": {"a": {"300 K": [-36, -36, -38, -27], "600 K": [-53, -54, -59, -51], "900 K": [-62, -63, -69, -71]}, "c": {"300 K": [37, 35, 22, -35], "600 K": [63, 62, 48, -58], "900 K": [70, 69, 57, -61]}}, "conductivity_over_relaxation_time_1e18_per_ohm_m_s": {"300 K": [37, 37, 40, 100], "600 K": [43, 43, 46, 100], "900 K": [51, 51, 54, 100]}, "conductivity_over_relaxation_time_by_axis_1e18_per_ohm_m_s": {"a": {"300 K": [47, 47, 53, 140], "600 K": [54, 54, 59, 140], "900 K": [64, 64, 68, 140]}, "c": {"300 K": [16, 16, 15, 25], "600 K": [21, 20, 19, 26], "900 K": [26, 26, 24, 29]}}, "undoped_seebeck_coefficient_microvolt_per_K": {"300 K": -25, "600 K": -35, "900 K": -40}, "undoped_seebeck_coefficient_with_scattering_by_density_of_states_microvolt_per_K": {"300 K": -30, "600 K": -37, "900 K": -43}, "undoped_seebeck_coefficient_by_axis_microvolt_per_K": {"a": {"300 K": -36, "600 K": -53, "900 K": -62}, "c": {"300 K": 37, "600 K": 63, "900 K": 70}}, "undoped_conductivity_over_relaxation_time_1e18_per_ohm_m_s": {"300 K": 37, "600 K": 43, "900 K": 51}, "undoped_conductivity_over_relaxation_time_by_axis_1e18_per_ohm_m_s": {"a": {"300 K": 47, "600 K": 54, "900 K": 64}, "c": {"300 K": 16, "600 K": 21, "900 K": 26}}, "undoped_carriers_of_each_sign_per_cm3": {"300 K": 2e+20, "600 K": 2.4e+20, "900 K": 3e+20}, "fermi_level_above_the_conduction_band_bottom_eV": {"300 K": [0.12, 0.12, 0.14, 0.36], "600 K": [0.12, 0.13, 0.15, 0.35], "900 K": [0.12, 0.13, 0.15, 0.35]}, "conductivity_mass_in_electron_masses": {"300 K": [0.25, 0.25, 0.26, 0.28], "600 K": [0.26, 0.26, 0.26, 0.28], "900 K": [0.27, 0.27, 0.27, 0.29]}, "seebeck_mass_in_electron_masses": {"300 K": [0.97, 0.97, 0.97, 0.95], "600 K": [0.97, 0.97, 0.97, 0.95], "900 K": [0.96, 0.96, 0.96, 0.94]}, "highest_power_factor_over_relaxation_time_1e10_W_per_m_K2_s": {"300 K": 7.9, "600 K": 28, "900 K": 51}, "doping_at_that_power_factor_per_cm3": {"300 K": 9e+20, "600 K": 1e+21, "900 K": 1e+21}, "seebeck_coefficient_at_that_power_factor_microvolt_per_K": {"300 K": -29, "600 K": -52, "900 K": -70}, "overlap_of_these_bands_eV": 0.33}, "ground_state": {"method": "r²SCAN", "program": "dft", "energy_above_hull_meV_per_atom": 0, "magnetic_order": "none"}, "notes_on_the_results": {"notes": ["The undoped crystal's own electrons and holes change the coefficient by 10 μV/K or more up to 10²⁰ per cm³ at 300 K, up to 10²⁰ at 600 K and up to 10²¹ at 900 K, and the second set's often at heavier doping and lower temperature too. Those values hang on the overlap, and on giving electrons and holes the same relaxation time. r²SCAN can close a real gap. HSE06 gives these bands no gap.", "The bands have an overlap of 0.33 eV, against an overlap of 0.32 eV without spin–orbit coupling. A narrow gap or an overlap can change much with the method, and these results with it.", "Within 0.3 eV of their bottom, the conduction bands have minima at M (3 valleys). Valleys with a barrier of under 15 meV between them count as one.", "If the real crystal has a gap, even HSE06 may leave it too narrow or closed, since the structure was relaxed without one, which can move the bonds that set it.", "The undoped values hang on the overlap, and the coefficient above all on the assumption that electrons and holes have the same relaxation time.", "The highest power factor is sought among the dopings of 10¹⁷ to 10²¹ per cm³ that give the coefficient the carriers' own sign, and leave the Fermi level within 0.5 eV of the overlap. At 600 and 900 K it is still rising at one of those limits. At 300, 600 and 900 K its coefficient is under 100 μV/K in size, so the carriers' own conduction of heat would leave a poor thermoelectric."]}, "run_times": {"this_property": ["r²SCAN+SOC single point with band energies, 4 runs (5 atoms, 576 k-points): from 8 s (bands at 54 k-points) to 25 s (bands at 209 k-points) on 16 vCPUs (AMD EPYC), summing to 63 s.", "BoltzTraP2, band interpolation and Boltzmann transport (5 atoms, 6 bands, 736 irreducible k-points): 49 s on 4 vCPUs (AMD EPYC).", "BoltzTraP2, band interpolation and search for valleys (5 atoms, 6 bands, 736 irreducible k-points): 37 s on 4 vCPUs (AMD EPYC).", "Together these used 23 vCPU-minutes."]}}